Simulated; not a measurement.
{"formula": "NaCoZrSe3", "space_group": "P2_1/m", "property": "relaxed structure and formation energy", "method": {"name": "r²SCAN", "program": "dft", "known_error": "On compounds other than oxides and halides in our tests, it missed measured formation enthalpies by 0.06 eV per atom and volumes by 1.6% on average. Its competing phases and elements may have used any of our builds. Put on one zero, their energies agreed within 0.13 meV per atom in nine of ten, but about one magnetic run in fifty ended in another state."}, "notes": ["A learned potential took the relaxation's first steps, and DFT finished it. No distortion of lower symmetry was looked for, except any that an order of spins or orbitals brings, so the crystal may be unstable against one.", "The hull is built from a list of measured and predicted phases of these elements, in the same method. Most of those were relaxed by a learned potential and then loosely by DFT, which in a few left the potential's cell as it was.", "In our tests the cohesive energies of 22 transition metals missed by 0.4 eV per atom on average, and a compound carries its elements' errors in proportion.", "A label such as Se1 counts that element's sites, in the structure's order.", "Our list of phases has no other structure of this formula, so none was compared.", "r²SCAN's large moments can open a gap in a chalcogenide or pnictide of Fe, Co or Ni that is really a metal, as FeSe is, though a real gap may also be over twice as wide.", "r²SCAN can choose the wrong magnetic order, or give one to a crystal that really has none.", "r²SCAN puts the magnetic metals Cr, Fe and Co too low in energy beside many of their compounds, so this crystal's energy above the hull may be too high."], "caution": "Some of these results are doubtful; see the notes after them.", "values": {"formation_energy_eV_per_atom": -1.203, "energy_above_hull_meV_per_atom": 16, "cohesive_energy_eV_per_atom": 4.38, "band_gap_eV": 0.47, "gap_is_direct": false, "least_direct_gap_eV": 0.65, "density_g_per_cm3": 5.01, "volume_Å3_per_atom": 22.63, "magnetic_order": "antiferromagnetic", "kind_of_order_is_decided_in_this_method": true, "net_moment_μB_per_formula_unit": 0.0, "dimensions_of_bonding": 3, "is_polar": false, "nearest_neighbours_Å": {"Co–Se": 2.4, "Zr–Se": 2.64, "Na–Se": 2.96}, "neighbours": {"Na": "7 Se (6 at 2.96 to 3.17 and 1 at 3.66 Å) [1 more Se at 4.04 Å]", "Co": "4 Se (1 at 2.40, 2 at 2.47 and 1 at 2.49 Å), 2 Co at 2.70 Å and 2 Zr at 3.01 Å [CoSe₄ tetrahedron, angles 100 to 114°]", "Zr": "6 Se at 2.64 to 2.82 Å and 2 Co at 3.01 Å [ZrSe₆ octahedron, angles 82 to 100°]", "Se1": "1 Co at 2.40 Å, 2 Zr at 2.68 Å and 3 Na (2 at 3.07 and 1 at 3.66 Å)", "Se2": "3 Zr (2 at 2.73 and 1 at 2.82 Å) and 2 Na at 2.96 Å", "Se3": "3 Co (2 at 2.47 and 1 at 2.49 Å), 1 Zr at 2.64 Å and 2 Na at 3.17 Å"}, "shortest_distances_of_other_pairs_Å": {"Na–Co": 3.68, "Na–Na": 3.8, "Zr–Zr": 3.8}, "lowest_mixture_of_other_formulas": [{"formula": "Na2ZrSe3", "space_group": "C2/m", "share_of_atoms": 0.5, "formation_energy_eV_per_atom": -1.549, "structure_is_from": "the Materials Project"}, {"formula": "ZrSe2", "space_group": "P-3m1", "share_of_atoms": 0.25, "formation_energy_eV_per_atom": -1.577, "structure_is_from": "the Materials Project"}, {"formula": "CoSe", "space_group": "F-43m", "share_of_atoms": 0.167, "formation_energy_eV_per_atom": -0.304, "structure_is_by_analogy": true}, {"formula": "Co", "share_of_atoms": 0.083}], "energy_above_that_mixture_meV_per_atom": 16}, "structure": {"cell": {"a": 7.98, "b": 3.797, "c": 9.428, "beta": 108.05}, "sites": [["Na", "2e", 0.2323, 0.25, 0.2624], ["Co", "2e", 0.0805, 0.25, 0.5993], ["Zr", "2e", 0.6929, 0.25, 0.1731], ["Se", "2e", 0.0822, 0.25, 0.8546], ["Se", "2e", 0.5625, 0.25, 0.8586], ["Se", "2e", 0.7583, 0.25, 0.4657]], "relaxed_in": "r²SCAN", "before_relaxation": {"source": "a calculated one from the Alexandria database", "space_group": "P2_1/m", "cell": {"a": 8.246, "b": 3.756, "c": 9.335, "beta": 109.23}, "sites": [["Na", "2e", 0.2163, 0.25, 0.2441], ["Co", "2e", 0.0837, 0.25, 0.5915], ["Zr", "2e", 0.6918, 0.25, 0.1741], ["Se", "2e", 0.0888, 0.25, 0.8537], ["Se", "2e", 0.5598, 0.25, 0.8534], ["Se", "2e", 0.7747, 0.25, 0.478]]}}, "notes_on_the_results": {"notes": ["Through its 7 Se, Na shares faces with 2 Na, edges with 2 Na, 3 Co and 4 Zr, and corners with 3 Co and 6 Zr. Through its 4 Se, Co shares edges with 3 Na, 2 Co and 2 Zr, and corners with 3 Na, 2 Co (Co–Se–Co 100°) and 1 Zr. Through its 6 Se, Zr shares edges with 4 Na, 2 Co and 4 Zr, and corners with 6 Na and 1 Co.", "The formation energy is relative to bcc Na, ferromagnetic fcc Co (lower in r²SCAN than its usual form), ω-Zr (lower in r²SCAN than its usual form) and trigonal Se.", "Against the structure on which the magnetic orders were first compared, the lowest one's relaxation strains the crystal by up to 1.5% and shifts atoms by up to 0.11 Å.", "The band gap is indirect, from a point near k = (0.48, 0.08, −0.49) to the zone-boundary point k = (0, 0, 0.5). The least direct gap lies at the zone-boundary point k = (0, 0, 0.5). Here k is in the reciprocal axes of the conventional cell."]}, "run_times": {"relaxation_and_ground_state": ["The learned potential PET-OMat, first guess at the structure, which DFT may not use (12 atoms): 13 s on 4 vCPUs (AMD EPYC).", "r²SCAN single point, 6 runs (12 atoms): from 12 s (48 k-points, light settings) to 35 s (60 k-points, spin-polarised, light settings) on 4 vCPUs (Intel Xeon), summing to 2.5 min.", "r²SCAN single point, 11 runs (spin-polarised): from 11 s (24 atoms, 30 k-points, light settings) to 55 s (24 atoms, 72 k-points) on 16 vCPUs, summing to 4.6 min.", "r²SCAN relaxation, 3 runs (spin-polarised, 7 steps): from 43 s (12 atoms, 72 k-points) to 85 s (24 atoms, 36 k-points) on 16 vCPUs (Intel Xeon), summing to 3.0 min.", "r²SCAN single point with band energies, 3 runs (12 atoms, 144 k-points, spin-polarised): from 57 s (bands at 32 k-points) to 1.7 min (bands at 161 k-points) on 16 vCPUs (Intel Xeon), summing to 3.8 min.", "Together these used 3.2 vCPU-hours."]}}